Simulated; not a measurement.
{"formula": "AgBi2PuO8", "space_group": "C2/m", "property": "plasma frequency and Fermi velocity", "method": {"name": "r²SCAN", "program": "The DFT code and BoltzTraP2 26.3.1", "known_error": "In our tests on 28 metals, its plasma frequencies missed the measured ones by 13% in the median and were mostly too high, most of all in the magnets Fe and FeSn, at 1.7 and 2.6 times the measured."}, "notes": ["BoltzTraP2 interpolated the bands from 794 irreducible k-points. The sums over the Fermi surface are at 300 K, without spin–orbit coupling. The plasma frequency is Drude's, unscreened. All electrons are taken to have one mean free path λ, which isn't calculated. Correlations that make electrons heavier are left out.", "In reality an actinide's 5f bands are much changed by spin–orbit coupling and by correlation, which are left out, so these figures are only a rough guide wherever those bands reach the Fermi level.", "These are the figures of the magnetic order that is given, and can change much with that order.", "The remaining notes are on the crystal's structure and ground state.", "A partly filled 5f shell has several states in r²SCAN, and a calculation can end in one that is up to 0.1 eV per atom above the lowest, with another gap and another ranking of the magnetic orders.", "r²SCAN puts the filled 5f levels of plutonium too high and the empty ones too low, which can close a gap.", "Without a U, r²SCAN can turn an insulating oxide or halide with moments into a metal.", "r²SCAN can give a metal moments that are too large, or that the real one lacks, and can choose the wrong order."], "caution": "Some of these results are doubtful; see the notes after them.", "structure": {"cell": {"a": 7.432, "b": 6.912, "c": 7.195, "beta": 94.03}, "sites": [["Ag", "2a", 0, 0, 0], ["Bi", "4i", 0.4556, 0, 0.2343], ["Pu", "2c", 0, 0, 0.5], ["O", "4g", 0, 0.2948, 0], ["O", "4h", 0, 0.284, 0.5], ["O", "4i", 0.1626, 0, 0.2384], ["O", "4i", 0.1987, 0, 0.6642]], "relaxed_in": "r²SCAN", "starting_structure": "a calculated one from the Alexandria database"}, "values": {"plasma_frequency_eV": 0.6, "rms_fermi_velocity_1e5_m_per_s": 1.79, "resistivity_times_mean_free_path_1e-16_ohm_m2": 260, "lowest_plasma_frequency_eV": 0.4, "highest_plasma_frequency_eV": 0.72, "resistivity_times_mean_free_path_along_best_axis_1e-16_ohm_m2": 188, "resistivity_times_mean_free_path_along_worst_axis_1e-16_ohm_m2": 474}, "ground_state": {"method": "r²SCAN", "program": "dft", "energy_above_hull_meV_per_atom": 74, "magnetic_order": "antiferromagnetic", "kind_of_order_is_decided_in_this_method": false}, "notes_on_the_results": {"notes": ["The plasma frequency is 0.72 eV along b, 0.62 at 20° from the normal to the bc plane and 0.40 at 20° from c, with a root mean square of 0.60. On their own k-mesh, these sums have 0.066 states per eV and atom at the Fermi level.", "The resistivity times λ is 188 × 10⁻¹⁶ Ω m² along b, 245 at 21° from [101] and 474 at 21° from c, with a harmonic mean of 260.", "In this method it has few carriers, whose number rests on a slight overlap of the bands, so these figures are only rough.", "The remaining notes are on the crystal's structure and ground state.", "The ground state's moments on plutonium are the spins alone, without the orbital moments that spin–orbit coupling brings. The real moments on plutonium, and their order, may be quite different, or they may vanish.", "The magnetic order is undecided, since the lowest states are too close to rank with confidence."]}, "run_times": {"this_property": ["r²SCAN single point with band energies, 6 runs (24 atoms, 256 k-points, spin-polarised): from 4.9 min (bands at 298 k-points) to 11 min (bands at 397 k-points) on 16 vCPUs (Intel Xeon), summing to 43 min.", "BoltzTraP2, band interpolation and Boltzmann transport, 3 runs (24 atoms): from 4 s (6 bands, 106 irreducible k-points) to 8 s (8 bands, 794 irreducible k-points) on 4 vCPUs (AMD EPYC), summing to 17 s.", "Together these used 12 vCPU-hours."]}}